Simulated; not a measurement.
{"material": "amorphous SiO₂/largely crystalline HfO₂ with an oxide layer of Ho", "family": "dipole layers between amorphous silica and largely crystalline hafnia", "design": {"dopant": "Ho", "codopant": null, "share": 50}, "added_cations_1e14_per_cm2": {"Ho": 7.26}, "method": "Learned potentials made this structure. NEP89 quenched the two films, and PET-MAD relaxed them, and then, with every mass set to 25 u, melted the middle of the stack at 5000 K, held it at 3200 K for 4.5 ps, cooled it to 1400 K in 9 ps and then to 100 K, and relaxed it. r²SCAN in our DFT code at 500 eV (PAW, Γ point, dipole correction) then relaxed it for up to 12 steps, towards 0.12 eV/Å. Atoms tagged 0 stayed where the potentials put them, and those tagged 2 moved as one body. The undoped stacks' and crystalline oxides' values were calculated beforehand in our DFT code, with the same PAW files. A threshold shift is the vacuum step of a blank, which is the same stack with a layer of HfO₂, less this stack's. The learned potential is poor for open 4f shells, so it melted Y in place of Ho, and only the DFT relaxation tells the two apart. There Ho is trivalent, with its 4f electrons held in the core, so their levels are left out of the gap.", "check_against_measurements": "This method missed its check: for six elements, differences between mean shifts were 0.32 V off, where 0.25 was allowed and predicting no change gives 0.44. That supports a large change's direction, and not its size. The other quantities are unchecked. No measured shift was compared for Ho.", "limits": "There is no silicon channel, gate metal or fixed charge, and the layer was put at the interface by hand. The potentials have no explicit long-range electrostatics. PET-MAD's energies favour large dipoles more than r²SCAN's do, so it probably exaggerates differences between layers. The slab's free faces can set its gap. The melt's height is fixed by an assumed volume for each oxide, which the added thickness mostly repeats.", "note": "This is one small glass. Its step scatters from glass to glass by 0.6 to 1.2 V, depending on the layer, so only the mean of many is a prediction. A state's shares are as our DFT code divides it among the atoms, and another division would give other shares.", "caution": "Some of these results are doubtful; see the notes after them.", "zero_of_the_shifts": "The blank only adds HfO₂ to HfO₂, which should shift nothing, yet its vacuum step lies 0.26 ± 0.05 V from that of the stack with no layer, for an unknown cause. So the zero of these shifts is unsure by about that much, and those from the blank were mostly more negative than the measured ones.", "threshold_shift_of_all_cells_V": {"mean": -0.288, "standard_error": 0.065, "cells": 128, "mean_from_the_stack_with_no_layer": -0.023}, "r2SCAN": {"vacuum_step_hafnia_less_silica_eV": -0.743, "slab_gap_eV": 4.067, "highest_filled_state_shares": {"O": 0.95, "Si": 0.0, "Hf": 0.03, "Ho": 0.01}, "lowest_empty_state_shares": {"O": 0.59, "Si": 0.37, "Hf": 0.01, "Ho": 0.03}, "threshold_shift_V": -0.273, "largest_force_left_eV_per_angstrom": 0.104, "dopants": {"Ho": {"effective_coordination_number": 5.3, "oxygen_bond_angstrom": 2.221, "share_of_its_oxygens_on_Si": 0.37, "share_of_its_oxygens_on_Hf": 0.71}}, "Si_O_Si_bridges": 42, "oxygens_on_one_Si": 11, "O_O_bonds": 0}, "structure_from_the_learned_potentials": {"cell_angstrom": [10.5, 10.5, 29.0], "elements": "O Si O O O Si Si Si Si O O Si O O O O Si O O O O O O Si O Si O O O O O Si O O O O Si O O Si O O Si O Si Si O O O Si Si Si Si O Si Si O Si O O O Si Si O O O O O O O O O O Hf O O O Hf Hf Hf O O O Hf O O O O Hf Hf Hf Hf O Hf Hf O O O O O Hf Hf O O O Hf Hf Hf O O O O O O O Hf O O O O O O O Hf O O Hf Hf Hf O O Hf O O O O Hf O O O O O O Hf Ho Ho O O Ho O Ho O O O Ho Ho O Ho O O O O Ho O", "tags": "10011101111111000001100011010111011110101011100001010001110100000111000122221112212121111111212211222121222122221112111221121212211122112211221211111111111111111111", "positions_angstrom": [[8.361, 7.625, 12.846], [4.524, 10.298, 5.757], [1.972, 4.996, 6.303], [2.438, 9.622, 12.066], [2.022, 5.224, 10.587], [5.437, 1.419, 13.198], [3.104, 3.962, 6.873], [9.839, 7.32, 12.402], [5.884, 9.09, 11.129], [1.239, 8.694, 9.811], [5.415, 5.185, 12.526], [1.89, 9.936, 10.586], [0.72, 0.518, 10.754], [7.303, 3.016, 10.362], [4.598, 0.019, 7.395], [3.506, 0.895, 5.094], [0.924, 6.164, 6.768], [7.426, 4.479, 6.15], [9.435, 8.549, 8.467], [0.152, 2.366, 16.065], [9.016, 1.565, 11.899], [1.912, 10.171, 6.698], [0.801, 6.593, 8.337], [9.848, 1.529, 6.101], [0.382, 8.415, 13.0], [5.699, 6.006, 11.225], [3.828, 8.836, 5.533], [10.239, 2.774, 10.0], [4.62, 3.964, 6.206], [4.522, 1.166, 11.829], [9.018, 6.7, 19.642], [0.086, 7.688, 9.335], [3.237, 8.404, 8.051], [6.888, 2.145, 12.991], [4.432, 2.798, 13.474], [4.496, 6.001, 10.143], [1.547, 9.491, 13.468], [7.57, 10.186, 7.35], [8.48, 4.152, 12.35], [2.565, 8.672, 6.577], [3.143, 10.437, 9.674], [9.697, 3.078, 6.508], [7.846, 2.75, 11.85], [2.108, 2.644, 12.401], [3.66, 2.573, 11.978], [2.15, 1.126, 5.976], [9.974, 0.565, 7.414], [9.91, 5.659, 6.384], [6.497, 2.114, 6.737], [3.405, 4.828, 9.919], [7.138, 0.727, 6.166], [9.86, 1.311, 10.467], [8.919, 4.444, 6.856], [8.658, 4.427, 8.474], [4.135, 9.626, 8.68], [7.313, 4.355, 9.4], [5.443, 9.256, 9.613], [9.35, 4.595, 13.698], [6.092, 4.233, 8.352], [10.383, 3.325, 13.665], [2.488, 2.455, 6.872], [8.942, 10.105, 8.232], [6.124, 3.7, 6.809], [1.508, 7.546, 6.094], [8.492, 1.073, 5.322], [7.049, 5.634, 10.358], [8.813, 0.343, 9.667], [9.996, 7.077, 10.74], [3.309, 4.565, 8.338], [6.03, 0.002, 5.221], [0.724, 1.404, 5.244], [3.951, 3.456, 10.669], [3.675, 2.711, 22.088], [5.425, 3.828, 22.37], [0.178, 5.238, 21.888], [5.418, 5.199, 23.839], [5.321, 4.279, 20.081], [7.078, 0.092, 19.773], [3.77, 0.095, 19.772], [7.178, 1.245, 23.479], [7.176, 10.488, 21.897], [5.462, 9.209, 20.124], [1.924, 10.449, 23.851], [1.645, 2.616, 14.643], [7.172, 7.962, 22.08], [7.703, 4.114, 17.814], [1.97, 9.281, 20.272], [5.239, 1.03, 17.119], [9.2, 7.909, 18.069], [1.973, 7.849, 18.708], [7.184, 5.602, 16.303], [1.684, 2.625, 17.918], [3.663, 5.239, 21.888], [9.097, 2.714, 17.469], [8.928, 3.827, 22.373], [8.922, 5.202, 23.84], [10.316, 1.594, 18.653], [0.3, 9.248, 18.225], [8.93, 10.449, 23.849], [5.425, 10.45, 23.853], [5.422, 9.08, 22.38], [3.441, 5.086, 19.704], [3.672, 10.487, 21.896], [6.573, 6.428, 18.092], [0.177, 2.712, 22.09], [3.668, 6.49, 23.473], [1.926, 3.829, 22.376], [0.305, 0.05, 19.74], [0.177, 10.489, 21.892], [0.171, 7.963, 22.083], [5.429, 2.392, 23.899], [1.918, 7.642, 23.903], [1.842, 6.491, 20.152], [3.434, 9.393, 18.077], [2.193, 1.219, 19.318], [3.676, 1.242, 23.479], [3.667, 6.691, 18.424], [5.337, 1.296, 19.829], [8.133, 9.938, 15.005], [1.928, 2.392, 23.906], [5.423, 7.639, 23.901], [5.659, 9.081, 16.122], [7.607, 1.45, 18.391], [7.17, 6.492, 23.469], [3.386, 3.714, 18.182], [7.168, 5.238, 21.884], [0.146, 5.291, 19.675], [8.923, 9.08, 22.376], [0.177, 1.241, 23.48], [0.452, 6.747, 18.015], [8.561, 4.762, 15.03], [6.962, 0.209, 16.536], [7.179, 2.713, 22.086], [8.918, 7.642, 23.9], [1.804, 3.956, 20.224], [9.08, 4.042, 20.29], [1.921, 9.08, 22.376], [3.671, 7.963, 22.089], [5.986, 6.554, 15.009], [2.446, 4.316, 14.839], [1.922, 5.2, 23.85], [8.926, 2.392, 23.906], [8.954, 9.732, 20.222], [0.171, 6.494, 23.473], [7.354, 5.256, 19.718], [0.588, 4.059, 11.472], [6.516, 10.018, 12.18], [8.496, 7.227, 16.409], [5.369, 8.12, 18.045], [5.646, 4.178, 16.169], [6.835, 8.409, 14.163], [5.784, 7.613, 11.684], [0.216, 4.055, 18.032], [0.862, 0.441, 13.886], [9.285, 1.106, 14.318], [4.534, 4.893, 14.516], [2.589, 1.736, 16.252], [5.545, 2.955, 18.006], [5.392, 0.45, 14.439], [10.26, 5.796, 13.0], [7.406, 9.363, 18.115], [8.046, 1.873, 15.927], [3.756, 10.334, 15.939], [2.549, 9.066, 14.63]]}, "structure_after_r2SCAN": {"cell_angstrom": [10.5, 10.5, 29.0], "elements": "O Si O O O Si Si Si Si O O Si O O O O Si O O O O O O Si O Si O O O O O Si O O O O Si O O Si O O Si O Si Si O O O Si Si Si Si O Si Si O Si O O O Si Si O O O O O O O O O O Hf O O O Hf Hf Hf O O O Hf O O O O Hf Hf Hf Hf O Hf Hf O O O O O Hf Hf O O O Hf Hf Hf O O O O O O O Hf O O O O O O O Hf O O Hf Hf Hf O O Hf O O O O Hf O O O O O O Hf Ho Ho O O Ho O Ho O O O Ho Ho O Ho O O O O Ho O", "tags": "10011101111111000001100011010111011110101011100001010001110100000111000122221112212121111111212211222121222122221112111221121212211122112211221211111111111111111111", "positions_angstrom": [[8.456, 7.516, 12.803], [4.524, 10.298, 5.757], [1.972, 4.996, 6.303], [2.536, 9.56, 11.995], [2.087, 5.231, 10.585], [5.46, 1.418, 13.083], [3.104, 3.962, 6.873], [9.94, 7.26, 12.36], [5.936, 9.068, 11.102], [1.251, 8.702, 9.769], [5.439, 5.133, 12.45], [1.909, 9.927, 10.559], [0.715, 0.471, 10.788], [7.338, 3.03, 10.348], [4.598, 0.019, 7.395], [3.506, 0.895, 5.094], [0.924, 6.164, 6.768], [7.426, 4.479, 6.15], [9.435, 8.549, 8.467], [0.283, 2.259, 15.846], [9.046, 1.581, 11.874], [1.912, 10.171, 6.698], [0.801, 6.593, 8.337], [9.848, 1.529, 6.101], [0.472, 8.368, 12.939], [5.737, 6.015, 11.194], [3.828, 8.836, 5.533], [10.29, 2.728, 9.931], [4.62, 3.964, 6.206], [4.612, 1.18, 11.672], [9.177, 6.657, 19.354], [0.096, 7.694, 9.32], [3.237, 8.404, 8.051], [6.881, 2.18, 12.928], [4.399, 2.753, 13.378], [4.54, 6.064, 10.102], [1.664, 9.413, 13.406], [7.57, 10.186, 7.35], [8.533, 4.154, 12.362], [2.565, 8.672, 6.577], [3.128, 10.469, 9.625], [9.697, 3.078, 6.508], [7.881, 2.773, 11.836], [2.158, 2.608, 12.199], [3.72, 2.562, 11.832], [2.15, 1.126, 5.976], [9.974, 0.565, 7.414], [9.91, 5.659, 6.384], [6.497, 2.114, 6.737], [3.466, 4.872, 9.899], [7.138, 0.727, 6.166], [9.883, 1.291, 10.449], [8.919, 4.444, 6.856], [8.658, 4.427, 8.474], [4.135, 9.626, 8.68], [7.319, 4.36, 9.391], [5.423, 9.218, 9.61], [9.51, 4.548, 13.65], [6.092, 4.233, 8.352], [10.527, 3.279, 13.513], [2.488, 2.455, 6.872], [8.942, 10.105, 8.232], [6.124, 3.7, 6.809], [1.508, 7.546, 6.094], [8.492, 1.073, 5.322], [7.086, 5.652, 10.332], [8.816, 0.333, 9.668], [10.04, 7.043, 10.705], [3.309, 4.565, 8.338], [6.03, 0.002, 5.221], [0.724, 1.404, 5.244], [4.066, 3.495, 10.582], [3.88, 2.654, 21.819], [5.63, 3.771, 22.1], [0.383, 5.181, 21.618], [5.623, 5.142, 23.569], [5.519, 4.216, 19.835], [7.275, 0.025, 19.534], [3.989, 0.049, 19.521], [7.382, 1.188, 23.21], [7.38, 10.431, 21.628], [5.653, 9.147, 19.856], [2.129, 10.391, 23.582], [1.807, 2.564, 14.474], [7.377, 7.905, 21.811], [7.825, 4.041, 17.628], [2.173, 9.221, 20.002], [5.38, 0.96, 16.983], [9.386, 7.897, 17.819], [2.164, 7.796, 18.435], [7.293, 5.53, 16.14], [1.874, 2.608, 17.746], [3.868, 5.182, 21.618], [9.275, 2.688, 17.261], [9.133, 3.769, 22.103], [9.126, 5.144, 23.57], [10.507, 1.584, 18.461], [0.499, 9.235, 17.939], [9.135, 10.392, 23.58], [5.63, 10.392, 23.583], [5.627, 9.022, 22.11], [3.647, 5.045, 19.433], [3.877, 10.43, 21.626], [6.642, 6.314, 17.894], [0.382, 2.654, 21.821], [3.873, 6.433, 23.204], [2.13, 3.772, 22.107], [0.517, 0.0, 19.476], [0.382, 10.432, 21.622], [0.376, 7.906, 21.814], [5.634, 2.334, 23.629], [2.122, 7.585, 23.633], [2.033, 6.442, 19.879], [3.628, 9.328, 17.836], [2.397, 1.158, 19.079], [3.881, 1.185, 23.21], [3.849, 6.641, 18.148], [5.554, 1.244, 19.634], [8.265, 9.918, 14.819], [2.133, 2.334, 23.637], [5.628, 7.582, 23.632], [5.807, 9.065, 15.914], [7.807, 1.386, 18.16], [7.375, 6.435, 23.199], [3.613, 3.661, 17.941], [7.373, 5.18, 21.614], [0.327, 5.264, 19.405], [9.128, 9.022, 22.106], [0.382, 1.183, 23.21], [0.618, 6.721, 17.753], [8.82, 4.686, 15.039], [7.113, 0.2, 16.347], [7.384, 2.656, 21.816], [9.123, 7.584, 23.63], [1.993, 3.901, 19.921], [9.278, 4.001, 20.012], [2.126, 9.022, 22.107], [3.875, 7.905, 21.82], [6.06, 6.499, 14.894], [2.516, 4.291, 14.742], [2.127, 5.142, 23.58], [9.131, 2.335, 23.636], [9.165, 9.648, 19.94], [0.376, 6.436, 23.203], [7.54, 5.208, 19.482], [0.638, 4.031, 11.377], [6.624, 10.007, 12.105], [8.554, 7.22, 16.206], [5.552, 8.071, 17.794], [5.813, 4.057, 15.943], [6.964, 8.344, 14.082], [5.848, 7.604, 11.695], [0.395, 4.033, 17.761], [1.028, 0.382, 13.792], [9.468, 1.061, 14.199], [4.598, 4.855, 14.439], [2.743, 1.689, 16.076], [5.744, 2.9, 17.823], [5.4, 0.422, 14.288], [10.398, 5.746, 12.929], [7.571, 9.301, 17.879], [8.179, 1.86, 15.723], [3.877, 10.291, 15.794], [2.641, 8.957, 14.572]]}, "notes_on_the_results": {"known_limit": "Where our DFT code holds a lanthanide's 4f shell in the core, it uses pslibrary's PAW files with an added f projector. That projector was set by agreement with VASP, so a repeat in VASP isn't wholly independent. "}, "run_times": ["melt and quench of 2 cells with the learned potential PET-MAD, 64 runs (164 atoms): 2,412 to 5,199 s each on 4 vCPUs (AMD EPYC, Intel Xeon).", "r²SCAN relaxation in our DFT code, 128 runs (164 atoms): 117 to 1,041 s each on 16 vCPUs (AMD EPYC, Intel Xeon).", "HSE06 single point in our DFT code, 4 runs (164 atoms): 493 to 879 s each on 16 vCPUs (AMD EPYC, Intel Xeon)."]}